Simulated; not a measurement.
{"formula": "Rb6Si10O23", "space_group": "Amm2", "property": "surface energy and band edges", "of": {"face": "(0 1 1)", "terminations": ["Rb (out of Rb2O2), with 2 O at 1.21 Å beneath it as cut", "O, with 2 Si at 0.52 Å, RbO2 (out of Rb2O2) at 0.69 Å and 2 O at 1.88 Å beneath it as cut"]}, "method": {"name": "r²SCAN on a slab", "program": "dft"}, "notes": ["The cut isn't flat, but goes round some atoms.", "The cut breaks 16.9 Rb–O (3.03 to 3.69 Å) and 2.6 Si–O (1.66 Å) bonds per nm², for the two new faces together.", "The slab's two sides differ, so its energy and stress are their means, and any pair of numbers is in the order of the terminations.", "The slab is bare and stoichiometric. A learned potential (PET-OMat) chose its cut.", "The remaining notes are on the crystal's structure and ground state.", "The gap in r²SCAN is typically 20 to 30% too narrow, by our tests."], "caution": "Some of these results are doubtful; see the notes after them.", "structure": {"cell": {"a": 8.122, "b": 16.454, "c": 9.348}, "sites": [["Rb", "2a", 0, 0, 0.0034], ["Rb", "2b", 0.5, 0, 0], ["Rb", "4d", 0, 0.121, 0.6343], ["Rb", "4e", 0.5, 0.1195, 0.6353], ["Si", "4c", 0.2001, 0, 0.3566], ["Si", "8f", 0.1898, 0.204, 0.9429], ["Si", "8f", 0.3117, 0.1697, 0.238], ["O", "2a", 0, 0, 0.3388], ["O", "4c", 0.2589, 0, 0.5161], ["O", "4d", 0, 0.2304, 0.9049], ["O", "4e", 0.5, 0.1743, 0.1809], ["O", "8f", 0.1993, 0.2138, 0.119], ["O", "8f", 0.2434, 0.1196, 0.8805], ["O", "8f", 0.2625, 0.0758, 0.2554], ["O", "8f", 0.2981, 0.2165, 0.3891]], "relaxed_in": "r²SCAN", "starting_structure": "a calculated one from the Materials Project", "slab": {"atoms": 117, "thickness_A": 24.4, "surface_cell": {"a": 8.12, "b": 9.46, "gamma": 90.0}}}, "values": {"mean_surface_energy_J_per_m2": null, "ionisation_energy_eV": null, "electron_affinity_eV": null}, "ground_state": {"method": "r²SCAN", "program": "dft", "energy_above_hull_meV_per_atom": 7, "magnetic_order": "none"}, "notes_on_the_results": {"notes": ["As cut, the slab has an electric field inside, from a polar cut or from charge that passes between its sides, and it wasn't relaxed. Another termination of this face needn't have one. Such a field tilts a slab's levels, and makes its energy depend on its thickness. So its figures are unreliable, and none is given as a value.", "The remaining notes are on the crystal's structure and ground state.", "Another structure of this formula, a measured one (COD 1528018) in space group Amm2 too but with its atoms arranged differently, lies 6 meV per atom below the crystal."], "on_the_method": {"known_error": "None applies, since it gives no value."}}, "run_times": {"this_property": ["The learned potential PET-OMat, first guess at the structure, which DFT may not use (39 atoms): 10 s on 4 vCPUs (AMD EPYC).", "The learned potential PET-OMat, screening and relaxations of candidate slabs, 6 runs: from 2.7 min (at most 128 atoms, 1 face) to 34 min (at most 128 atoms, 12 faces) on 16 vCPUs, summing to 66 min.", "r²SCAN single point, 21 runs: from 35 s (78 atoms, 9 k-points, cell with vacuum) to 6.8 min (117 atoms, 30 k-points, cell with vacuum) on 16 vCPUs, summing to 57 min.", "r²SCAN single point, 5 runs (39 atoms): from 24 s (3×3×3 k-mesh) to 55 s (30 k-points) on 4 vCPUs (AMD EPYC), summing to 3.0 min.", "r²SCAN relaxation in a fixed cell (78 atoms, 4 k-points, cell with vacuum, 28 steps): 1.9 min on 16 vCPUs (AMD EPYC).", "r²SCAN single point with band energies, 2 runs (39 atoms, bands at 1 k-point): 15 s (8 k-points) and 28 s (3×3×3 k-mesh) on 4 vCPUs (AMD EPYC).", "HSE06 single point (39 atoms, 8 k-points): 20 s on 16 vCPUs (AMD EPYC).", "Together these used 34 vCPU-hours.", "These runs were for 10 cuts of its faces together."]}}